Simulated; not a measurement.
{"material": "amorphous Al₇₀Si₁₉B₁₁ oxynitride with 36% N", "family": "silicate glasses and oxynitrides", "design": {"base": "Al", "second": "B", "second_percent": 11, "third": "Si", "third_percent": 19, "fourth": null, "fourth_percent": 0, "nitrogen": 36}, "nominal_atomic_percent": {"Al": 29.77, "B": 4.68, "N": 20.69, "O": 36.79, "Si": 8.08}, "method": "One cell of this glass, which learned potentials quenched from the melt and DFT then relaxed. One cell's values scatter about the glass's. Springs kept the hot anions from pairing. So fast a quench leaves more disorder than a real glass has, and the composition may really crystallise or unmix. VASP then calculated the cells in r²SCAN+rVV10 at one k-point, without spin. A cell counts as relaxed if no force is over 0.15 eV/Å. A learned potential proposes how the ions follow a strain or a field, and directions in which it slides are pinned. That can leave one cell's modulus a fifth too high. The moduli are Voigt's averages, an upper bound. Neighbours are counted within 1.32 times the cation's usual distance to its three nearest anions, and their means are over the cations. The mean bond length averages each kind of bond's median. The formation energy is from the elements' crystals and molecules, whose runs had their own cutoff and k-meshes, with no correction. The electrons' responses are plain r²SCAN's. The spectrum is of independent electrons on a finer mesh, with the empty bands raised by HSE06's shift. Tauc's line is fitted where α is 30,000 to 200,000 per cm, and no gap is given where it ends well below the cells' lowest transitions. The index is at 633 nm, from ε∞ in a finite field, with that spectrum's dispersion.", "check_against_measurements": {"summary": "Against measurements on dense films and bulk glasses of oxides and oxynitrides, this method's mean error, and its root-mean-square error in a change, were: density 1% low and 5% (45 cases); Young's modulus 18% low and 21% (29 cases); index 1% high and 3% (34 cases); dielectric constant κ 3% low and 37% (76 cases); Tauc gap 13% low and 23% (31 cases, and 1 with no value). Over amorphous materials of all sorts, they were 1% high and 2% for 50 bond lengths, and 1% high and 13% for 53 coordination numbers. No formation energy or thermal conductivity was compared.", "properties": {"density": {"bar": "met", "least_change_taken_as_resolved": "12%"}, "Young's modulus": {"bar": "missed, with an error in a change of 21% (23% among films), against a bar of 11% and 64% for predicting no change", "least_change_taken_as_resolved": "26%"}, "refractive index": {"bar": "missed, with an error in a change of 4.1% among films, against a bar of 3.5% and 19% for predicting no change", "least_change_taken_as_resolved": "7%"}, "dielectric constant κ": {"bar": "missed, with an error in a change of 37% (45% among films), against a bar of 15% and 90% for predicting no change", "least_change_taken_as_resolved": "57%"}, "Tauc gap": {"bar": "missed, with an error in a change of 23%, against a bar of 9% and 39% for predicting no change", "least_change_taken_as_resolved": "26%"}, "mean bond length": {"bar": "missed, with an error in a change of 2.7% among films, against a bar of 2% and 22% for predicting no change", "least_change_taken_as_resolved": "4%"}, "mean coordination number": {"bar": "missed, with an error in a change of 13% (15% among films), against a bar of 10% and 69% for predicting no change", "least_change_taken_as_resolved": "17%"}}}, "caution": "Some of these results are doubtful; see the notes after them.", "atoms_in_the_cell": {"Al": 30, "B": 5, "N": 21, "O": 37, "Si": 8}, "density_g_per_cm3": 2.87, "youngs_modulus_gpa": 143.018, "mean_coordination": 4.14, "mean_bond_length_angstrom": 1.778, "formation_energy_ev_per_atom": -2.361, "static_dielectric_constant": 8.23, "refractive_index": 1.773, "tauc_gap_ev": 4.931, "bulk_modulus_gpa": 114.714, "shear_modulus_gpa": 55.338, "electronic_dielectric_constant": 3.078, "hse06_gap_between_levels_at_gamma_ev": 4.142, "failures": [], "structure_from_the_learned_potential": {"cubic_cell_side_angstrom": 10.473, "positions_angstrom": {"Al": [[5.189, 8.33, 5.606], [9.973, 8.684, 1.966], [0.973, 9.018, 9.545], [6.341, 0.923, 4.349], [5.871, 7.645, 0.344], [7.881, 9.227, 5.857], [8.669, 2.128, 0.243], [0.247, 1.14, 2.344], [4.337, 7.829, 2.446], [7.737, 3.907, 4.7], [2.777, 1.692, 7.91], [4.625, 4.716, 1.538], [6.944, 2.666, 2.276], [8.81, 3.672, 7.783], [2.196, 9.134, 1.837], [0.035, 6.281, 7.388], [7.78, 6.779, 7.987], [10.199, 4.277, 5.004], [3.14, 6.826, 8.089], [9.29, 6.743, 4.173], [8.934, 8.856, 9.29], [1.63, 2.035, 4.636], [6.147, 6.0, 3.259], [2.424, 4.809, 6.085], [2.75, 9.128, 6.972], [3.725, 4.109, 9.228], [5.347, 2.097, 10.109], [4.055, 0.84, 2.287], [1.511, 6.13, 2.684], [6.286, 8.873, 8.539]], "B": [[0.057, 8.844, 5.622], [10.435, 1.211, 8.82], [9.541, 4.333, 2.326], [5.403, 4.773, 5.713], [3.704, 6.207, 4.58]], "N": [[5.232, 1.447, 5.764], [5.222, 6.417, 1.533], [3.1, 1.353, 3.768], [9.136, 1.987, 8.836], [4.087, 5.15, 5.476], [7.651, 2.17, 4.024], [10.409, 1.58, 4.15], [9.382, 8.433, 5.113], [7.607, 10.08, 8.868], [6.693, 8.11, 6.875], [2.026, 4.07, 10.102], [4.855, 8.764, 9.696], [8.455, 0.522, 6.288], [8.996, 3.254, 5.983], [6.572, 9.524, 4.465], [9.472, 7.547, 8.115], [4.431, 2.382, 8.471], [1.126, 1.938, 8.645], [0.425, 4.69, 1.988], [9.017, 4.807, 3.627], [4.724, 7.15, 4.119]], "O": [[6.017, 4.201, 2.601], [4.142, 5.738, 8.902], [6.487, 5.165, 4.904], [10.059, 5.903, 5.686], [7.197, 7.564, 9.601], [1.553, 2.201, 1.701], [1.392, 3.743, 5.125], [2.94, 4.584, 2.077], [10.466, 7.222, 2.873], [3.226, 10.429, 8.304], [9.603, 0.989, 1.051], [5.667, 1.362, 2.705], [2.339, 6.193, 4.311], [3.834, 9.708, 5.571], [1.185, 9.199, 6.087], [10.141, 8.502, 0.194], [6.905, 2.107, 0.481], [2.484, 1.386, 6.183], [8.691, 3.49, 1.551], [4.244, 0.818, 0.337], [2.489, 3.745, 7.601], [6.054, 8.689, 1.863], [10.402, 10.28, 8.859], [3.931, 7.788, 6.868], [0.768, 9.857, 2.413], [1.792, 6.096, 7.133], [2.283, 9.645, 0.13], [7.562, 7.143, 3.431], [2.53, 7.434, 1.945], [10.414, 4.512, 8.173], [7.839, 5.07, 7.995], [2.037, 8.185, 8.476], [4.741, 3.646, 0.191], [3.759, 9.569, 2.39], [5.791, 3.916, 6.675], [8.477, 9.36, 2.399], [6.895, 2.095, 7.914]], "Si": [[1.694, 3.773, 1.286], [7.166, 8.757, 3.051], [5.502, 2.402, 7.131], [8.996, 1.706, 5.103], [3.75, 0.836, 5.23], [3.745, 9.977, 9.846], [1.22, 3.632, 8.717], [8.04, 0.911, 7.926]]}}, "structure_relaxed_by_dft": {"cubic_cell_side_angstrom": 10.454, "positions_angstrom": {"Al": [[5.185, 8.314, 5.59], [9.941, 8.675, 1.977], [0.927, 8.957, 9.503], [6.336, 0.925, 4.331], [5.865, 7.631, 0.347], [7.876, 9.21, 5.853], [8.65, 2.129, 0.239], [0.27, 1.131, 2.325], [4.327, 7.817, 2.43], [7.718, 3.897, 4.67], [2.78, 1.691, 7.9], [4.617, 4.703, 1.54], [6.934, 2.657, 2.263], [8.753, 3.641, 7.761], [2.183, 9.102, 1.821], [0.031, 6.252, 7.39], [7.773, 6.774, 7.963], [10.176, 4.291, 4.995], [3.148, 6.808, 8.072], [9.268, 6.736, 4.165], [8.859, 8.813, 9.304], [1.631, 2.033, 4.633], [6.136, 5.992, 3.256], [2.417, 4.789, 6.086], [2.746, 9.109, 6.953], [3.726, 4.097, 9.206], [5.323, 2.071, 10.116], [4.039, 0.838, 2.283], [1.512, 6.112, 2.679], [6.25, 8.858, 8.506]], "B": [[0.06, 8.835, 5.6], [10.431, 1.197, 8.826], [9.521, 4.331, 2.321], [5.381, 4.788, 5.711], [3.679, 6.219, 4.576]], "N": [[5.242, 1.451, 5.76], [5.226, 6.399, 1.531], [3.105, 1.363, 3.764], [9.135, 1.975, 8.831], [4.065, 5.158, 5.464], [7.653, 2.158, 3.995], [10.402, 1.567, 4.127], [9.364, 8.425, 5.089], [7.567, 10.073, 8.833], [6.691, 8.081, 6.854], [2.018, 4.097, 10.087], [4.84, 8.737, 9.683], [8.465, 0.515, 6.271], [8.978, 3.248, 5.955], [6.558, 9.513, 4.467], [9.471, 7.536, 8.123], [4.458, 2.345, 8.468], [1.141, 1.928, 8.662], [0.429, 4.671, 2.0], [8.995, 4.806, 3.618], [4.712, 7.148, 4.11]], "O": [[6.013, 4.19, 2.601], [4.162, 5.725, 8.888], [6.478, 5.162, 4.905], [10.015, 5.908, 5.69], [7.202, 7.579, 9.585], [1.581, 2.188, 1.683], [1.378, 3.735, 5.127], [2.932, 4.593, 2.084], [10.437, 7.204, 2.858], [3.223, 10.402, 8.278], [9.602, 0.997, 1.039], [5.655, 1.354, 2.693], [2.31, 6.199, 4.313], [3.842, 9.696, 5.559], [1.196, 9.189, 6.057], [10.086, 8.486, 0.208], [6.89, 2.095, 0.475], [2.485, 1.39, 6.177], [8.664, 3.484, 1.538], [4.207, 0.799, 0.344], [2.511, 3.712, 7.607], [6.044, 8.683, 1.852], [10.38, 10.25, 8.836], [3.933, 7.772, 6.851], [0.767, 9.832, 2.416], [1.787, 6.063, 7.143], [2.248, 9.6, 0.112], [7.546, 7.14, 3.421], [2.53, 7.406, 1.927], [10.383, 4.481, 8.141], [7.816, 5.067, 7.983], [2.041, 8.161, 8.456], [4.702, 3.613, 0.21], [3.744, 9.549, 2.378], [5.735, 3.939, 6.688], [8.459, 9.375, 2.415], [6.964, 2.164, 7.833]], "Si": [[1.696, 3.772, 1.283], [7.146, 8.755, 3.049], [5.514, 2.413, 7.122], [8.995, 1.702, 5.084], [3.752, 0.844, 5.224], [3.713, 9.938, 9.825], [1.212, 3.624, 8.715], [8.049, 0.914, 7.904]]}}, "notes_on_the_results": {"known_limit": "Over the 6 cells of amorphous Al₇₀Si₁₉B₁₁ oxynitride with 36% N, 3 of the 29 B atoms have only two neighbours. The learned potential's fast quench often leaves such atoms, so boron's coordination here, and the properties that depend on it, needn't be a real glass's."}, "run_times": ["melt and quench on the learned potential PET-MAD-S 1.6 (with VASP's single points, to correct its pressure), 6 runs (99 to 101 atoms): 7,974 to 8,262 s each on 4 vCPUs (AMD EPYC).", "r²SCAN+rVV10 relaxation in VASP, 6 runs (99 to 101 atoms): 213 to 530 s each on 16 vCPUs (AMD EPYC, Intel Xeon).", "r²SCAN response to a field in VASP, 4 runs (99 to 101 atoms): 694 to 1,740 s each on 16 vCPUs (AMD EPYC, Intel Xeon).", "r²SCAN+rVV10 force constants in VASP, 4 runs (99 to 101 atoms): 460 to 544 s each on 16 vCPUs (AMD EPYC).", "r²SCAN+rVV10 elastic constants in VASP, 6 runs (99 to 101 atoms): 556 to 1,551 s each on 16 vCPUs (AMD EPYC).", "HSE06 levels in VASP, 4 runs (99 to 101 atoms): 102 to 287 s each on 16 vCPUs (AMD EPYC).", "r²SCAN optical spectrum in VASP, 4 runs (99 to 101 atoms): 373 to 823 s each on 16 vCPUs (AMD EPYC)."]}